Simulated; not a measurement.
{"formula": "InPS4", "space_group": "C2/m", "property": "infrared spectrum", "method": {"name": "r²SCAN+rVV10, from the harmonic vibrations at Γ and the Born charges, with the response to a field in r²SCAN", "program": "dft", "known_error": "In our tests of r²SCAN on 200 measured infrared and Raman lines of 41 crystals, half of the frequencies were within 1.6% and nine in ten within 7%, soft ones worst, but no intensity was compared with a measurement."}, "notes": ["By symmetry, the optical modes are 10Ag + 8Bg, seen in Raman spectra alone; and 6Au + 9Bu, seen in infrared spectra alone.", "Only a few kinds of bond are examined in naming a mode's motion, so it may also stretch others.", "The lines are at their harmonic, transverse frequencies. Stability away from Γ wasn't calculated. Intensities are areas, averaged over directions and for a mole of the formula as it's written. A relative one has the largest as 100, and is null where symmetry forbids the line. Brackets give the direction of the field that is absorbed. Only the main shares of the kinetic energy are given.", "The remaining notes are on the crystal's structure and ground state.", "The gap in r²SCAN+rVV10 is typically 20 to 30% too narrow, by our tests."], "caution": "The crystal's structure or ground state is in some doubt; see the notes after the results.", "structure": {"cell": {"a": 11.18, "b": 8.024, "c": 6.104, "beta": 93.38}, "sites": [["In", "4g", 0, 0.2462, 0], ["P", "4i", 0.2004, 0, 0.829], ["S", "4i", 0.1488, 0, 0.1489], ["S", "4i", 0.3855, 0, 0.7899], ["S", "8j", 0.1366, 0.2129, 0.6838]], "relaxed_in": "r²SCAN+rVV10", "starting_structure": "a calculated one from the Open Quantum Materials Database"}, "values": {"infrared_active_lines": 15, "strongest_line_cm-1": 485, "its_intensity_km_per_mol": 692, "total_intensity_km_per_mol": 2200, "highest_polar_longitudinal_frequency_cm-1": 604, "lines": [{"frequency_cm-1": 35, "symmetry": "Bg", "relative_intensity": null, "raman_active": true, "kinetic_energy": "In 63%, S 37%"}, {"frequency_cm-1": 62, "symmetry": "Bg", "relative_intensity": null, "raman_active": true, "kinetic_energy": "S 55%, In 42%"}, {"frequency_cm-1": 88, "symmetry": "Bg", "relative_intensity": null, "raman_active": true, "kinetic_energy": "In 48%, S 45%"}, {"frequency_cm-1": 95, "symmetry": "Ag", "relative_intensity": null, "raman_active": true, "kinetic_energy": "In 81%"}, {"frequency_cm-1": 99, "symmetry": "Au (∥ b)", "relative_intensity": 14, "raman_active": false, "kinetic_energy": "S 60%, In 35%"}, {"frequency_cm-1": 107, "symmetry": "Bu (⊥ b)", "relative_intensity": 15, "raman_active": false, "kinetic_energy": "In 48%, S 38%"}, {"frequency_cm-1": 111, "symmetry": "Ag", "relative_intensity": null, "raman_active": true, "kinetic_energy": "S 75%, P 25%", "motion": "shifts PS₄ groups"}, {"frequency_cm-1": 152, "symmetry": "Au (∥ b)", "relative_intensity": 8, "raman_active": false, "kinetic_energy": "S 74%, In 18%", "motion": "turns PS₄ groups"}, {"frequency_cm-1": 152, "symmetry": "Bg", "relative_intensity": null, "raman_active": true, "kinetic_energy": "S 59%, In 23%, P 18%", "motion": "shifts PS₄ groups"}, {"frequency_cm-1": 158, "symmetry": "Ag", "relative_intensity": null, "raman_active": true, "kinetic_energy": "S 85%"}, {"frequency_cm-1": 164, "symmetry": "Au (∥ b)", "relative_intensity": 8, "raman_active": false, "kinetic_energy": "S 97%", "motion": "turns PS₄ groups"}, {"frequency_cm-1": 168, "symmetry": "Bu (⊥ b)", "relative_intensity": 8, "raman_active": false, "kinetic_energy": "S 69%, In 27%"}, {"frequency_cm-1": 174, "symmetry": "Ag", "relative_intensity": null, "raman_active": true, "kinetic_energy": "S 90%", "motion": "turns PS₄ groups"}, {"frequency_cm-1": 196, "symmetry": "Bu (⊥ b)", "relative_intensity": 3, "raman_active": false, "kinetic_energy": "S 82%"}, {"frequency_cm-1": 206, "symmetry": "Bg", "relative_intensity": null, "raman_active": true, "kinetic_energy": "S 93%", "motion": "turns PS₄ groups"}, {"frequency_cm-1": 222, "symmetry": "Bu (⊥ b)", "relative_intensity": 30, "raman_active": false, "kinetic_energy": "S 80%, In 18%", "motion": "bends PS₄ groups"}, {"frequency_cm-1": 224, "symmetry": "Ag", "relative_intensity": null, "raman_active": true, "kinetic_energy": "S 78%", "motion": "stretches In–S"}, {"frequency_cm-1": 248, "symmetry": "Bu (⊥ b)", "relative_intensity": 0, "raman_active": false, "kinetic_energy": "S 84%", "motion": "bends PS₄ groups"}, {"frequency_cm-1": 266, "symmetry": "Ag", "relative_intensity": null, "raman_active": true, "kinetic_energy": "S 94%", "motion": "bends PS₄ groups"}, {"frequency_cm-1": 279, "symmetry": "Au (∥ b)", "relative_intensity": 17, "raman_active": false, "kinetic_energy": "S 86%", "motion": "bends PS₄ groups"}, {"frequency_cm-1": 291, "symmetry": "Bg", "relative_intensity": null, "raman_active": true, "kinetic_energy": "S 90%", "motion": "bends PS₄ groups"}, {"frequency_cm-1": 296, "symmetry": "Au (∥ b)", "relative_intensity": 2, "raman_active": false, "kinetic_energy": "S 98%", "motion": "bends PS₄ groups"}, {"frequency_cm-1": 299, "symmetry": "Bg", "relative_intensity": null, "raman_active": true, "kinetic_energy": "S 85%", "motion": "bends PS₄ groups"}, {"frequency_cm-1": 318, "symmetry": "Ag", "relative_intensity": null, "raman_active": true, "kinetic_energy": "S 90%", "motion": "bends PS₄ groups"}, {"frequency_cm-1": 330, "symmetry": "Bu (⊥ b)", "relative_intensity": 12, "raman_active": false, "kinetic_energy": "S 85%", "motion": "bends PS₄ groups"}, {"frequency_cm-1": 411, "symmetry": "Bu (⊥ b)", "relative_intensity": 9, "raman_active": false, "kinetic_energy": "S 93%", "motion": "stretches P–S symmetrically"}, {"frequency_cm-1": 417, "symmetry": "Ag", "relative_intensity": null, "raman_active": true, "kinetic_energy": "S 97%", "motion": "stretches P–S symmetrically"}, {"frequency_cm-1": 485, "symmetry": "Bu (⊥ b)", "relative_intensity": 100, "raman_active": false, "kinetic_energy": "P 63%, S 36%", "motion": "stretches P–S antisymmetrically"}, {"frequency_cm-1": 495, "symmetry": "Ag", "relative_intensity": null, "raman_active": true, "kinetic_energy": "P 58%, S 41%", "motion": "stretches P–S antisymmetrically"}, {"frequency_cm-1": 544, "symmetry": "Ag", "relative_intensity": null, "raman_active": true, "kinetic_energy": "P 60%, S 39%", "motion": "stretches P–S antisymmetrically"}, {"frequency_cm-1": 550, "symmetry": "Bu (⊥ b)", "relative_intensity": 19, "raman_active": false, "kinetic_energy": "P 58%, S 41%", "motion": "stretches P–S antisymmetrically"}, {"frequency_cm-1": 572, "symmetry": "Bg", "relative_intensity": null, "raman_active": true, "kinetic_energy": "P 63%, S 36%", "motion": "stretches P–S antisymmetrically"}, {"frequency_cm-1": 576, "symmetry": "Au (∥ b)", "relative_intensity": 72, "raman_active": false, "kinetic_energy": "P 62%, S 38%", "motion": "stretches P–S antisymmetrically"}]}, "ground_state": {"method": "r²SCAN+rVV10", "program": "dft", "energy_above_hull_meV_per_atom": 13, "magnetic_order": "none"}, "notes_on_the_results": {"notes": ["The Born charges, as means over directions and each element's atoms, are 3.33 for In, 2.70 for P and −1.51 for S. A line's dipole needn't follow from the mean Born charges, since their principal values run from 1.96 to 4.05 for In, from 1.26 to 3.84 for P and from −3.29 to −0.65 for S.", "The remaining notes are on the crystal's structure and ground state.", "Another structure of this formula, a measured one (COD 2106498) in space group I-4, lies 12 meV per atom below the crystal."]}, "run_times": {"this_property": ["r²SCAN+rVV10 finite-difference Γ-point phonons with their ground state (12 atoms, 50 k-points): 1.8 min on 16 vCPUs (Intel Xeon).", "r²SCAN DFPT permittivity and Born charges with their ground state (12 atoms, 50 k-points, further k-points of its own for the field's response): 15 s on 16 vCPUs (Intel Xeon).", "Together these used 33 vCPU-minutes."]}}